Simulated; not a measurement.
{"material": "amorphous SiO₂/largely crystalline HfO₂ with an oxide layer of 75% Ce and 25% Sr", "family": "dipole layers between amorphous silica and largely crystalline hafnia", "design": {"dopant": "Sr", "codopant": "Ce", "share": 75}, "added_cations_1e14_per_cm2": {"Ce": 5.44, "Sr": 1.81}, "method": "Learned potentials made this structure. NEP89 quenched the two films, and PET-MAD relaxed them, and then, with every mass set to 25 u, melted the middle of the stack at 5000 K, held it at 3200 K for 4.5 ps, cooled it to 1400 K in 9 ps and then to 100 K, and relaxed it. r²SCAN at 500 eV (PAW, Γ point, dipole correction) then relaxed it for up to 12 steps, towards 0.12 eV/Å. Atoms tagged 0 stayed where the potentials put them, and those tagged 2 moved as one body. The undoped stacks' and crystalline oxides' values were calculated beforehand in the DFT code, with the same PAW files. A threshold shift is the vacuum step of a blank, which is the same stack with a layer of HfO₂, less this stack's.", "check_against_measurements": "This method missed its check: for six elements, differences between mean shifts were 0.32 V off, where 0.25 was allowed and predicting no change gives 0.44. That supports a large change's direction, and not its size. The other quantities are unchecked. No measured shift was compared for Ce. Measured with Sr alone, in other stacks: the most negative of five caps of unknown dose (Kirsch et al., Applied Physics Letters, 2008), whose shifts were 0.25 to 0.6 V in size (Sivasubramani et al., VLSI Symposium 2007).", "limits": "There is no silicon channel, gate metal or fixed charge, and the layer was put at the interface by hand. The potentials have no explicit long-range electrostatics. PET-MAD's energies favour large dipoles more than r²SCAN's do, so it probably exaggerates differences between layers. The slab's free faces can set its gap. The melt's height is fixed by an assumed volume for each oxide, which the added thickness mostly repeats.", "note": "This is one small glass. Its step scatters from glass to glass by 0.6 to 1.2 V, depending on the layer, so only the mean of many is a prediction. A state's shares are as the DFT code divides it among the atoms, and another division would give other shares.", "zero_of_the_shifts": "The blank only adds HfO₂ to HfO₂, which should shift nothing, yet its vacuum step lies 0.26 ± 0.05 V from that of the stack with no layer, for an unknown cause. So the zero of these shifts is unsure by about that much, and those from the blank were mostly more negative than the measured ones.", "threshold_shift_of_all_cells_V": {"mean": -0.599, "standard_error": 0.063, "cells": 122, "mean_from_the_stack_with_no_layer": -0.347}, "r2SCAN": {"vacuum_step_hafnia_less_silica_eV": -0.476, "slab_gap_eV": 1.492, "highest_filled_state_shares": {"Si": 0.0, "O": 0.92, "Hf": 0.04, "Ce": 0.03, "Sr": 0.0}, "lowest_empty_state_shares": {"Si": 0.0, "O": 0.04, "Hf": 0.0, "Ce": 0.96, "Sr": 0.0}, "threshold_shift_V": -1.441, "largest_force_left_eV_per_angstrom": 0.103, "dopants": {"Ce": {"effective_coordination_number": 4.82, "oxygen_bond_angstrom": 2.233, "share_of_its_oxygens_on_Si": 0.24, "share_of_its_oxygens_on_Hf": 0.76}, "Sr": {"effective_coordination_number": 6.08, "oxygen_bond_angstrom": 2.624, "share_of_its_oxygens_on_Si": 0.77, "share_of_its_oxygens_on_Hf": 0.15}}, "Si_O_Si_bridges": 42, "oxygens_on_one_Si": 12, "O_O_bonds": 0}, "structure_from_the_learned_potentials": {"cell_angstrom": [10.5, 10.5, 29.0], "elements": "Si Si O O Si O Si O O O O O Si O O O Si O O O O Si O O Si O O O O O Si O O O O O O Si O O Si O O O Si O O O O O O Si O Si O O O Si O Si Si O Si Si Si Si Si O Si O Si O O O O Hf O Hf O O Hf O O Hf Hf Hf O Hf Hf O Hf O O O O O O O O Hf Hf O O O Hf Hf O Hf O O O O O Hf O O Hf Hf O O O Hf O O O O O Hf O O O Hf Hf O O O O Hf Hf Hf O O O O O Ce O O O O O Ce O Ce O Sr O Sr Ce O O Ce O O Ce O", "tags": "1110110010101001010011110011100110001110111001110010000001111010000001102221222211111211211112222121222122122211211222111121112111222122112121211111111111111111111111", "positions_angstrom": [[10.35, 9.068, 10.341], [8.921, 4.989, 10.024], [9.808, 7.657, 9.717], [8.092, 8.083, 7.602], [0.178, 2.892, 8.935], [8.977, 6.721, 17.353], [3.524, 4.917, 7.627], [3.116, 3.634, 6.683], [1.227, 9.654, 9.564], [4.098, 6.416, 5.136], [3.089, 2.712, 11.022], [0.769, 2.7, 5.706], [9.796, 8.05, 16.827], [2.774, 8.664, 6.106], [2.64, 6.227, 7.268], [7.814, 3.888, 10.384], [5.498, 5.743, 5.768], [10.454, 4.394, 9.618], [1.29, 6.825, 5.18], [4.812, 10.078, 5.7], [2.596, 8.164, 12.576], [4.315, 3.112, 10.005], [9.173, 5.803, 11.382], [3.636, 9.899, 10.858], [6.309, 0.128, 5.894], [5.06, 5.32, 7.274], [6.401, 5.469, 12.231], [4.902, 7.371, 11.726], [3.635, 4.382, 9.171], [6.863, 2.955, 7.337], [2.055, 2.389, 6.663], [5.061, 2.084, 8.978], [0.823, 1.827, 17.533], [10.346, 6.828, 7.521], [1.585, 2.335, 8.221], [8.13, 5.674, 8.615], [8.399, 0.983, 11.993], [8.812, 1.026, 10.438], [4.104, 9.823, 15.103], [6.619, 6.899, 5.712], [7.69, 1.681, 13.299], [10.158, 1.896, 10.102], [7.57, 1.508, 9.569], [3.594, 10.123, 8.135], [2.75, 7.057, 5.875], [9.392, 9.346, 17.794], [5.465, 3.394, 11.114], [4.911, 6.384, 14.254], [6.418, 1.572, 5.135], [9.166, 7.465, 5.28], [0.017, 6.146, 13.762], [3.431, 10.082, 6.528], [10.021, 4.987, 5.769], [7.791, 7.989, 5.994], [2.642, 0.963, 6.164], [6.151, 4.342, 5.16], [6.517, 0.387, 7.479], [3.623, 8.281, 11.387], [3.07, 7.844, 9.85], [2.843, 9.45, 9.441], [2.889, 3.498, 12.501], [9.66, 3.036, 7.69], [6.827, 4.026, 11.657], [9.029, 7.041, 8.441], [10.364, 6.546, 5.91], [6.956, 3.012, 5.704], [6.589, 1.735, 8.364], [8.534, 3.008, 5.307], [9.867, 3.431, 6.115], [6.241, 1.229, 13.747], [4.944, 6.038, 12.685], [7.341, 9.453, 5.441], [6.004, 7.462, 23.859], [8.397, 9.21, 21.852], [3.197, 0.461, 23.807], [0.965, 3.838, 17.06], [5.676, 2.211, 22.048], [9.814, 0.457, 22.337], [6.004, 0.462, 23.86], [3.147, 9.212, 21.85], [2.486, 9.034, 16.307], [0.652, 2.797, 15.202], [9.006, 1.933, 18.215], [0.238, 1.974, 19.489], [9.234, 5.794, 19.286], [7.148, 9.21, 23.437], [9.71, 7.523, 20.234], [3.516, 2.245, 19.549], [4.562, 7.461, 22.333], [4.392, 7.679, 20.107], [5.336, 0.25, 18.214], [1.811, 0.728, 19.839], [8.133, 5.559, 14.574], [5.676, 5.71, 22.047], [3.146, 2.212, 21.85], [0.755, 0.458, 23.863], [3.146, 5.714, 21.85], [6.235, 0.96, 16.545], [8.445, 3.962, 23.811], [5.646, 7.298, 18.562], [1.9, 5.708, 23.438], [6.004, 3.962, 23.861], [0.425, 9.21, 22.05], [4.306, 5.757, 18.151], [7.149, 5.71, 23.438], [1.9, 2.209, 23.437], [5.645, 2.262, 19.074], [7.149, 2.21, 23.438], [0.754, 3.959, 23.865], [3.195, 3.961, 23.806], [6.203, 6.596, 16.578], [7.644, 4.708, 18.538], [8.396, 2.212, 21.853], [7.629, 5.083, 16.48], [1.799, 7.609, 19.737], [3.196, 7.461, 23.809], [9.812, 7.459, 22.338], [4.563, 3.962, 22.333], [4.321, 0.324, 20.152], [9.691, 3.781, 20.184], [1.326, 3.903, 12.593], [4.34, 5.439, 16.147], [0.424, 5.709, 22.051], [8.832, 1.718, 14.451], [1.213, 10.341, 15.344], [4.132, 4.018, 20.281], [0.424, 2.209, 22.053], [5.459, 8.29, 15.347], [0.514, 5.375, 18.42], [5.837, 4.024, 15.974], [0.756, 7.459, 23.862], [1.901, 9.208, 23.437], [9.812, 3.958, 22.338], [9.651, 0.421, 20.271], [8.446, 7.461, 23.812], [8.446, 0.46, 23.81], [3.681, 5.002, 12.4], [8.514, 9.204, 19.663], [4.564, 0.462, 22.335], [2.679, 9.372, 19.873], [5.675, 9.212, 22.047], [7.351, 7.491, 19.432], [8.396, 5.713, 21.852], [1.852, 3.384, 19.111], [9.333, 8.481, 15.331], [9.999, 0.893, 16.142], [3.427, 2.506, 13.657], [0.028, 8.866, 11.91], [2.636, 4.47, 16.241], [3.846, 1.633, 17.554], [3.348, 9.552, 18.006], [4.847, 1.829, 15.38], [0.914, 7.943, 16.862], [8.742, 7.392, 13.528], [9.151, 10.053, 9.928], [1.976, 10.487, 13.01], [7.606, 3.283, 12.873], [1.151, 6.241, 11.603], [7.56, 2.477, 19.593], [5.783, 8.91, 17.353], [7.032, 0.026, 19.348], [9.958, 4.102, 14.063], [6.887, 8.317, 13.978], [3.65, 7.423, 16.067], [2.607, 5.71, 19.619], [9.522, 4.227, 16.363]]}, "structure_after_r2SCAN": {"cell_angstrom": [10.5, 10.5, 29.0], "elements": "Si Si O O Si O Si O O O O O Si O O O Si O O O O Si O O Si O O O O O Si O O O O O O Si O O Si O O O Si O O O O O O Si O Si O O O Si O Si Si O Si Si Si Si Si O Si O Si O O O O Hf O Hf O O Hf O O Hf Hf Hf O Hf Hf O Hf O O O O O O O O Hf Hf O O O Hf Hf O Hf O O O O O Hf O O Hf Hf O O O Hf O O O O O Hf O O O Hf Hf O O O O Hf Hf Hf O O O O O Ce O O O O O Ce O Ce O Sr O Sr Ce O O Ce O O Ce O", "tags": "1110110010101001010011110011100110001110111001110010000001111010000001102221222211111211211112222121222122122211211222111121112111222122112121211111111111111111111111", "positions_angstrom": [[10.388, 9.059, 10.285], [8.94, 4.959, 9.98], [9.809, 7.634, 9.722], [8.092, 8.083, 7.602], [0.188, 2.888, 8.923], [9.105, 6.683, 17.115], [3.524, 4.917, 7.627], [3.116, 3.634, 6.683], [1.249, 9.64, 9.503], [4.098, 6.416, 5.136], [3.099, 2.613, 10.917], [0.769, 2.7, 5.706], [9.936, 8.006, 16.6], [2.774, 8.664, 6.106], [2.64, 6.227, 7.268], [7.858, 3.822, 10.278], [5.498, 5.743, 5.768], [10.488, 4.396, 9.576], [1.29, 6.825, 5.18], [4.812, 10.078, 5.7], [2.687, 8.047, 12.479], [4.321, 3.059, 9.937], [9.201, 5.741, 11.349], [3.695, 9.811, 10.791], [6.309, 0.128, 5.894], [5.06, 5.32, 7.274], [6.435, 5.359, 12.076], [4.966, 7.26, 11.495], [3.65, 4.373, 9.164], [6.863, 2.955, 7.337], [2.055, 2.389, 6.663], [5.037, 2.051, 8.888], [1.009, 1.762, 17.3], [10.346, 6.828, 7.521], [1.585, 2.335, 8.221], [8.13, 5.674, 8.615], [8.47, 0.852, 11.925], [8.837, 0.972, 10.372], [4.172, 9.772, 14.85], [6.619, 6.899, 5.712], [7.731, 1.579, 13.192], [10.156, 1.892, 10.079], [7.554, 1.464, 9.571], [3.594, 10.123, 8.135], [2.75, 7.057, 5.875], [9.572, 9.298, 17.582], [5.5, 3.253, 11.034], [4.982, 6.363, 14.043], [6.418, 1.572, 5.135], [9.166, 7.465, 5.28], [0.13, 6.096, 13.629], [3.431, 10.082, 6.528], [10.021, 4.987, 5.769], [7.791, 7.989, 5.994], [2.642, 0.963, 6.164], [6.151, 4.342, 5.16], [6.517, 0.387, 7.479], [3.676, 8.183, 11.264], [3.05, 7.79, 9.744], [2.854, 9.407, 9.399], [2.912, 3.435, 12.373], [9.66, 3.036, 7.69], [6.86, 3.912, 11.541], [9.029, 7.041, 8.441], [10.364, 6.546, 5.91], [6.956, 3.012, 5.704], [6.589, 1.735, 8.364], [8.534, 3.008, 5.307], [9.867, 3.431, 6.115], [6.261, 1.138, 13.561], [4.992, 5.959, 12.496], [7.341, 9.453, 5.441], [6.177, 7.424, 23.597], [8.569, 9.173, 21.59], [3.369, 0.423, 23.545], [1.102, 3.771, 16.811], [5.848, 2.174, 21.786], [9.986, 0.42, 22.075], [6.176, 0.424, 23.597], [3.32, 9.175, 21.588], [2.61, 8.964, 16.093], [0.717, 2.704, 14.982], [9.189, 1.876, 17.957], [0.418, 1.928, 19.255], [9.389, 5.744, 19.051], [7.32, 9.173, 23.175], [9.881, 7.476, 19.968], [3.687, 2.204, 19.314], [4.735, 7.424, 22.07], [4.568, 7.682, 19.836], [5.509, 0.187, 17.977], [1.983, 0.684, 19.611], [8.221, 5.517, 14.335], [5.848, 5.673, 21.785], [3.319, 2.175, 21.588], [0.927, 0.42, 23.601], [3.319, 5.677, 21.588], [6.397, 0.928, 16.331], [8.617, 3.925, 23.549], [5.811, 7.255, 18.314], [2.072, 5.671, 23.175], [6.176, 3.925, 23.599], [0.597, 9.172, 21.787], [4.49, 5.697, 17.926], [7.322, 5.673, 23.176], [2.072, 2.171, 23.175], [5.795, 2.218, 18.805], [7.321, 2.173, 23.176], [0.927, 3.922, 23.603], [3.367, 3.923, 23.544], [6.343, 6.562, 16.32], [7.794, 4.64, 18.292], [8.569, 2.175, 21.591], [7.757, 5.064, 16.256], [1.973, 7.566, 19.469], [3.369, 7.424, 23.546], [9.984, 7.421, 22.076], [4.736, 3.925, 22.071], [4.494, 0.286, 19.895], [9.857, 3.737, 19.928], [1.359, 3.86, 12.423], [4.475, 5.404, 15.931], [0.597, 5.672, 21.789], [8.841, 1.648, 14.357], [1.315, 10.28, 15.168], [4.302, 3.975, 20.019], [0.596, 2.172, 21.79], [5.562, 8.264, 15.111], [0.663, 5.317, 18.182], [5.959, 3.982, 15.74], [0.928, 7.421, 23.6], [2.073, 9.17, 23.174], [9.984, 3.921, 22.076], [9.812, 0.38, 20.009], [8.618, 7.424, 23.55], [8.618, 0.422, 23.548], [3.728, 4.919, 12.24], [8.677, 9.159, 19.436], [4.736, 0.425, 22.072], [2.85, 9.327, 19.627], [5.847, 9.174, 21.785], [7.508, 7.445, 19.196], [8.569, 5.676, 21.59], [2.019, 3.336, 18.854], [9.442, 8.498, 15.133], [10.102, 0.822, 15.971], [3.449, 2.441, 13.517], [0.089, 8.874, 11.846], [2.78, 4.418, 16.026], [3.989, 1.572, 17.3], [3.495, 9.521, 17.754], [4.946, 1.833, 15.227], [1.045, 7.853, 16.612], [8.866, 7.382, 13.344], [9.202, 10.031, 9.802], [2.225, 10.472, 12.933], [7.663, 3.177, 12.738], [1.232, 6.19, 11.478], [7.709, 2.432, 19.345], [5.932, 8.866, 17.1], [7.206, -0.012, 19.093], [10.0, 4.056, 13.848], [6.991, 8.304, 13.763], [3.791, 7.376, 15.903], [2.76, 5.657, 19.357], [9.661, 4.225, 16.111]]}, "run_times": ["melt and quench of 2 cells with the learned potential PET-MAD, 64 runs (166 atoms): 2,033 to 5,588 s each on 4 vCPUs (AMD EPYC, Intel Xeon).", "r²SCAN relaxation, 128 runs (166 atoms): 487 to 14,001 s each on 16 vCPUs (AMD EPYC, Intel Xeon).", "HSE06 single point, 4 runs (166 atoms): 531 to 1,068 s each on 16 vCPUs (AMD EPYC, Intel Xeon)."]}